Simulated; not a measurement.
{"material": "amorphous SiO₂/largely crystalline HfO₂ with an oxide layer of 75% Mo and 25% Gd", "family": "dipole layers between amorphous silica and largely crystalline hafnia", "design": {"dopant": "Mo", "codopant": "Gd", "share": 25}, "added_cations_1e14_per_cm2": {"Gd": 1.81, "Mo": 5.44}, "method": "Learned potentials made this structure. NEP89 quenched the two films, and PET-MAD relaxed them, and then, with every mass set to 25 u, melted the middle of the stack at 5000 K, held it at 3200 K for 4.5 ps, cooled it to 1400 K in 9 ps and then to 100 K, and relaxed it. r²SCAN in VASP at 420 eV (PAW, Γ point, dipole correction) then relaxed it for up to 12 steps, towards 0.12 eV/Å. Atoms tagged 0 stayed where the potentials put them, and those tagged 2 moved as one body. A threshold shift is the vacuum step of a blank, which is the same stack with a layer of HfO₂, less this stack's. The learned potential is poor for open 4f shells, so it melted Y in place of Gd, and only the DFT relaxation tells the two apart. There Gd is trivalent, with its 4f electrons held in the core, so their levels are left out of the gap. Our DFT code has no PAW file of Eu, Gd or Yb with 4f in the core, so VASP calculated these cells. The undoped ones are our DFT code's.", "check_against_measurements": "This method missed its check: for six elements, differences between mean shifts were 0.32 V off, where 0.25 was allowed and predicting no change gives 0.44. That supports a large change's direction, and not its size. The other quantities are unchecked. Measured with Gd alone, in other stacks: about −0.35 V from a cap of unknown dose, though +0.11 V without the gate's silicon overlayer (Caraveo-Frescas et al., Applied Physics Letters, 2012). No measured shift was compared for Mo.", "limits": "There is no silicon channel, gate metal or fixed charge, and the layer was put at the interface by hand. The potentials have no explicit long-range electrostatics. PET-MAD's energies favour large dipoles more than r²SCAN's do, so it probably exaggerates differences between layers. The slab's free faces can set its gap. The melt's height is fixed by an assumed volume for each oxide, which the added thickness mostly repeats.", "note": "This is one small glass. Its step scatters from glass to glass by 0.6 to 1.2 V, depending on the layer, so only the mean of many is a prediction. A state's shares are of its weight inside VASP's PAW spheres, and another division would give other shares.", "zero_of_the_shifts": "The blank only adds HfO₂ to HfO₂, which should shift nothing, yet its vacuum step lies 0.26 ± 0.05 V from that of the stack with no layer, for an unknown cause. So the zero of these shifts is unsure by about that much, and those from the blank were mostly more negative than the measured ones.", "threshold_shift_of_all_cells_V": {"mean": -0.372, "standard_error": 0.076, "cells": 127, "mean_from_the_stack_with_no_layer": -0.111}, "r2SCAN": {"vacuum_step_hafnia_less_silica_eV": -1.159, "slab_gap_eV": 2.419, "highest_filled_state_shares": {"O": 0.89, "Si": 0.0, "Hf": 0.08, "Mo": 0.03, "Gd": 0.0}, "lowest_empty_state_shares": {"O": 0.23, "Si": 0.0, "Hf": 0.05, "Mo": 0.69, "Gd": 0.03}, "threshold_shift_V": -0.617, "largest_force_left_eV_per_angstrom": 0.197, "dopants": {"Gd": {"effective_coordination_number": 6.49, "oxygen_bond_angstrom": 2.343, "share_of_its_oxygens_on_Si": 0.15, "share_of_its_oxygens_on_Hf": 0.54}, "Mo": {"effective_coordination_number": 4.11, "oxygen_bond_angstrom": 1.801, "share_of_its_oxygens_on_Si": 0.19, "share_of_its_oxygens_on_Hf": 0.44}}, "Si_O_Si_bridges": 42, "oxygens_on_one_Si": 12, "O_O_bonds": 0}, "structure_from_the_learned_potentials": {"cell_angstrom": [10.5, 10.5, 31.0], "elements": "O O Si O Si Si Si O O O O Si O O O O O O O Si O Si O Si O Si Si O O Si O Si O O O O O Si O O Si O Si Si O O Si O O O O Si Si O O O Si O Si O O O O O O O O Si O Si Si O O O O O Hf O O Hf Hf Hf O O Hf O O O O O Hf O O Hf Hf Hf Hf O O O O O Hf O Hf O O O Hf O O O O O O O Hf Hf Hf Hf Hf O Hf Hf O O O O O O Hf O O Hf O O O Hf O O Hf O O O O O Mo Gd O Mo O Mo O Mo O O O O O O O O O Gd O Mo O Mo O O O O O", "tags": "10101110010010010110101010010010010000111011101000000100111001110110001011212111111121122221121212111121122121122222111111212111111121111221111111111111111111111111111111111", "positions_angstrom": [[3.754, 1.407, 10.11], [4.858, 1.587, 7.732], [4.686, 6.499, 9.608], [4.294, 5.002, 6.81], [10.49, 2.266, 11.58], [1.872, 2.88, 13.587], [1.951, 9.095, 12.369], [9.667, 4.363, 6.215], [8.791, 8.791, 8.358], [7.117, 3.308, 10.723], [9.619, 6.216, 7.878], [8.195, 3.984, 6.836], [2.316, 7.74, 11.548], [8.882, 0.385, 5.264], [7.023, 5.058, 6.48], [8.758, 5.34, 10.602], [2.601, 3.229, 5.999], [3.078, 2.479, 12.522], [9.763, 3.014, 10.382], [2.325, 1.642, 6.1], [0.955, 5.491, 11.102], [7.65, 1.052, 6.109], [2.97, 10.342, 11.983], [9.894, 7.629, 8.615], [8.366, 9.239, 12.157], [5.708, 5.776, 7.067], [1.197, 8.036, 6.339], [9.67, 8.703, 14.705], [0.794, 8.129, 7.936], [0.125, 5.529, 6.784], [5.245, 6.827, 11.124], [8.999, 10.402, 8.364], [2.305, 1.253, 7.703], [8.14, 4.474, 19.048], [0.942, 1.291, 5.357], [7.701, 0.554, 7.661], [5.988, 5.991, 8.655], [3.509, 1.893, 8.61], [4.815, 7.123, 13.889], [5.796, 4.895, 12.873], [2.432, 6.127, 11.271], [0.524, 9.231, 5.486], [4.805, 6.182, 12.622], [2.789, 1.332, 11.386], [6.193, 1.898, 13.031], [8.339, 3.732, 8.432], [0.255, 2.411, 18.648], [3.242, 3.494, 8.619], [4.696, 9.592, 7.176], [5.389, 7.23, 6.406], [7.774, 2.646, 6.057], [4.857, 0.524, 6.474], [4.173, 8.086, 7.083], [9.74, 6.653, 12.685], [3.883, 7.493, 8.577], [3.593, 0.827, 5.491], [8.464, 3.865, 10.008], [0.436, 9.47, 11.889], [10.004, 6.192, 11.153], [1.544, 5.079, 7.444], [6.196, 0.616, 5.576], [8.856, 9.898, 17.026], [3.294, 5.541, 12.5], [10.046, 7.498, 10.205], [0.556, 6.672, 5.718], [1.268, 1.535, 10.879], [2.519, 6.568, 19.476], [10.387, 0.167, 5.844], [2.803, 8.039, 6.223], [2.924, 4.26, 7.214], [9.534, 10.202, 11.507], [10.269, 0.291, 7.454], [5.034, 2.848, 22.562], [8.479, 1.004, 22.911], [6.134, 4.557, 23.913], [2.022, 9.23, 19.202], [1.859, 6.304, 24.889], [5.072, 6.312, 22.44], [1.672, 1.522, 14.429], [1.498, 6.131, 21.19], [9.127, 7.882, 20.886], [2.744, 0.746, 18.579], [9.951, 9.632, 20.4], [0.545, 1.013, 21.716], [9.544, 1.055, 24.667], [6.74, 3.477, 15.41], [10.134, 2.789, 20.162], [6.132, 1.057, 23.92], [8.33, 2.805, 25.014], [3.189, 8.055, 24.851], [7.022, 6.31, 23.294], [7.417, 7.222, 14.29], [7.573, 6.22, 21.142], [1.859, 9.801, 24.893], [4.1, 8.029, 23.002], [7.023, 2.806, 23.295], [1.58, 2.719, 21.213], [8.328, 6.299, 25.01], [8.568, 7.972, 22.889], [3.018, 4.443, 21.084], [0.671, 0.87, 18.62], [6.798, 2.641, 17.56], [9.546, 4.556, 24.654], [0.721, 7.933, 21.698], [6.524, 2.493, 19.603], [3.185, 1.053, 24.84], [0.108, 2.797, 23.951], [5.496, 1.204, 20.653], [7.022, 9.807, 23.298], [8.543, 4.643, 22.934], [2.608, 6.348, 22.978], [8.328, 9.801, 25.02], [0.107, 6.303, 23.954], [0.106, 9.801, 23.963], [6.132, 8.057, 23.921], [0.819, 4.55, 25.727], [4.102, 4.584, 22.952], [4.105, 1.103, 22.983], [5.482, 9.747, 20.414], [9.054, 4.537, 20.918], [8.24, 4.086, 16.983], [5.5, 7.819, 19.594], [9.544, 8.055, 24.663], [6.553, 6.022, 19.123], [3.187, 4.557, 24.839], [5.571, 4.353, 19.683], [2.882, 1.006, 20.806], [2.602, 9.851, 23.024], [1.768, 5.099, 17.268], [4.254, 9.85, 18.789], [2.962, 0.177, 14.905], [5.096, 9.818, 22.502], [0.819, 1.055, 25.736], [9.109, 0.855, 20.928], [8.2, 1.456, 19.362], [6.663, 10.225, 18.694], [1.826, 2.952, 19.062], [1.858, 2.802, 24.887], [0.818, 8.05, 25.735], [7.61, 2.98, 21.348], [1.544, 9.721, 21.124], [0.522, 4.432, 21.755], [4.386, 4.302, 16.275], [2.598, 2.715, 23.017], [2.046, 4.103, 14.615], [9.693, 5.065, 15.791], [8.742, 7.982, 13.521], [5.409, 6.667, 15.904], [8.148, 7.743, 18.976], [3.629, 7.971, 18.791], [6.428, 8.481, 16.545], [5.301, 2.8, 16.317], [9.536, 1.141, 12.248], [7.592, 9.07, 17.762], [3.315, 5.681, 9.983], [2.574, 0.147, 16.722], [4.619, 1.487, 15.293], [4.695, 6.241, 18.082], [3.54, 8.527, 21.073], [0.555, 3.242, 12.724], [7.439, 9.635, 21.274], [8.397, 3.594, 13.246], [7.07, 5.731, 17.13], [3.522, 4.48, 18.738], [2.185, 9.098, 13.963], [6.851, 3.389, 12.587], [3.432, 8.057, 17.083], [1.0, 5.228, 15.713], [1.323, 6.771, 15.147], [9.973, 3.08, 17.456], [9.258, 0.131, 9.955], [4.344, 2.276, 18.017], [10.099, 6.204, 20.276]]}, "structure_after_r2SCAN": {"cell_angstrom": [10.5, 10.5, 31.0], "elements": "O O Si O Si Si Si O O O O Si O O O O O O O Si O Si O Si O Si Si O O Si O Si O O O O O Si O O Si O Si Si O O Si O O O O Si Si O O O Si O Si O O O O O O O O Si O Si Si O O O O O Hf O O Hf Hf Hf O O Hf O O O O O Hf O O Hf Hf Hf Hf O O O O O Hf O Hf O O O Hf O O O O O O O Hf Hf Hf Hf Hf O Hf Hf O O O O O O Hf O O Hf O O O Hf O O Hf O O O O O Mo Gd O Mo O Mo O Mo O O O O O O O O O Gd O Mo O Mo O O O O O", "tags": "10101110010010010110101010010010010000111011101000000100111001110110001011212111111121122221121212111121122121122222111111212111111121111221111111111111111111111111111111111", "positions_angstrom": [[3.734, 1.407, 10.108], [4.858, 1.587, 7.732], [4.686, 6.482, 9.609], [4.294, 5.002, 6.81], [10.453, 2.209, 11.624], [1.868, 2.744, 13.63], [1.941, 9.001, 12.304], [9.667, 4.363, 6.215], [8.791, 8.791, 8.358], [7.024, 3.304, 10.695], [9.619, 6.216, 7.878], [8.195, 3.984, 6.836], [2.28, 7.652, 11.463], [8.882, 0.385, 5.264], [7.023, 5.058, 6.48], [8.723, 5.295, 10.63], [2.601, 3.229, 5.999], [3.064, 2.366, 12.549], [9.671, 2.947, 10.452], [2.325, 1.642, 6.1], [0.94, 5.389, 10.99], [7.65, 1.052, 6.109], [2.932, 10.242, 11.875], [9.894, 7.629, 8.615], [8.359, 9.147, 12.14], [5.708, 5.776, 7.067], [1.197, 8.036, 6.339], [9.616, 8.576, 14.722], [0.794, 8.129, 7.936], [0.125, 5.529, 6.784], [5.22, 6.739, 11.151], [8.999, 10.402, 8.364], [2.305, 1.253, 7.703], [8.246, 4.17, 19.073], [0.942, 1.291, 5.357], [7.701, 0.554, 7.661], [5.988, 5.991, 8.655], [3.509, 1.893, 8.61], [4.771, 6.978, 13.923], [5.697, 4.749, 12.917], [2.408, 6.04, 11.201], [0.524, 9.231, 5.486], [4.749, 6.066, 12.634], [2.759, 1.265, 11.373], [6.121, 1.728, 12.934], [8.339, 3.732, 8.432], [0.334, 2.11, 18.684], [3.242, 3.494, 8.619], [4.696, 9.592, 7.176], [5.389, 7.23, 6.406], [7.774, 2.646, 6.057], [4.857, 0.524, 6.474], [4.173, 8.086, 7.083], [9.836, 6.571, 12.676], [3.883, 7.493, 8.577], [3.593, 0.827, 5.491], [8.411, 3.829, 10.02], [0.419, 9.392, 11.865], [10.009, 6.125, 11.123], [1.544, 5.079, 7.444], [6.196, 0.616, 5.576], [9.003, 9.675, 17.079], [3.233, 5.45, 12.452], [10.024, 7.452, 10.199], [0.556, 6.672, 5.718], [1.235, 1.518, 10.887], [2.66, 6.307, 19.543], [10.387, 0.167, 5.844], [2.803, 8.039, 6.223], [2.924, 4.26, 7.214], [9.52, 10.134, 11.506], [10.269, 0.291, 7.454], [5.172, 2.568, 22.58], [8.614, 0.722, 22.91], [6.271, 4.273, 23.903], [2.147, 8.966, 19.253], [1.996, 6.019, 24.88], [5.208, 6.026, 22.456], [1.673, 1.367, 14.446], [1.62, 5.821, 21.235], [9.275, 7.58, 20.899], [2.813, 0.424, 18.618], [10.088, 9.328, 20.456], [0.668, 0.728, 21.746], [9.681, 0.77, 24.658], [6.786, 3.178, 15.416], [10.236, 2.502, 20.202], [6.269, 0.772, 23.91], [8.467, 2.52, 25.005], [3.326, 7.771, 24.842], [7.159, 6.025, 23.285], [7.414, 7.04, 14.158], [7.708, 5.937, 21.15], [1.996, 9.516, 24.884], [4.252, 7.749, 23.013], [7.16, 2.522, 23.286], [1.699, 2.425, 21.239], [8.465, 6.015, 25.0], [8.701, 7.682, 22.886], [3.127, 4.149, 21.107], [0.738, 0.561, 18.701], [6.866, 2.358, 17.574], [9.683, 4.271, 24.645], [0.866, 7.632, 21.718], [6.668, 2.218, 19.622], [3.322, 0.769, 24.831], [0.244, 2.513, 23.942], [5.63, 0.931, 20.657], [7.159, 9.523, 23.288], [8.674, 4.355, 22.937], [2.752, 6.057, 22.984], [8.465, 9.517, 25.011], [0.244, 6.018, 23.944], [0.243, 9.516, 23.953], [6.269, 7.772, 23.912], [0.956, 4.266, 25.718], [4.244, 4.296, 22.964], [4.249, 0.824, 22.983], [5.608, 9.484, 20.423], [9.185, 4.239, 20.932], [8.306, 3.772, 17.007], [5.63, 7.535, 19.639], [9.681, 7.771, 24.654], [6.676, 5.724, 19.15], [3.324, 4.272, 24.83], [5.701, 4.062, 19.716], [3.004, 0.724, 20.829], [2.744, 9.56, 23.031], [1.767, 4.827, 17.37], [4.37, 9.574, 18.813], [2.943, 0.004, 14.926], [5.24, 9.538, 22.511], [0.956, 0.771, 25.727], [9.253, 0.557, 20.938], [8.324, 1.158, 19.385], [6.801, 9.894, 18.725], [1.916, 2.635, 19.085], [1.995, 2.518, 24.878], [0.955, 7.765, 25.725], [7.736, 2.702, 21.354], [1.672, 9.429, 21.17], [0.641, 4.125, 21.79], [4.457, 4.036, 16.347], [2.74, 2.424, 23.019], [2.091, 3.954, 14.673], [9.72, 4.776, 15.82], [8.756, 7.862, 13.476], [5.479, 6.415, 15.921], [8.313, 7.433, 18.994], [3.78, 7.673, 18.831], [6.623, 8.175, 16.553], [5.351, 2.51, 16.338], [9.533, 1.05, 12.289], [7.766, 8.778, 17.786], [3.326, 5.63, 9.928], [2.61, -0.091, 16.744], [4.616, 1.228, 15.283], [4.82, 5.967, 18.139], [3.691, 8.261, 21.088], [0.542, 3.152, 12.792], [7.573, 9.362, 21.285], [8.321, 3.425, 13.213], [7.165, 5.423, 17.17], [3.623, 4.178, 18.764], [2.21, 8.963, 13.891], [6.763, 3.255, 12.57], [3.568, 7.767, 17.119], [1.023, 5.024, 15.804], [1.297, 6.617, 15.335], [10.035, 2.773, 17.493], [9.246, 0.111, 9.962], [4.425, 1.969, 18.018], [10.236, 5.896, 20.32]]}, "run_times": ["melt and quench of 2 cells with the learned potential PET-MAD, 64 runs (173 atoms): 2,677 to 6,083 s each on 4 vCPUs (AMD EPYC, Intel Xeon).", "r²SCAN relaxation in VASP, 128 runs (173 atoms): 1,698 to 10,120 s each on 16 vCPUs (AMD EPYC, Intel Xeon).", "HSE06 single point in VASP, 4 runs (173 atoms): 1,449 to 2,208 s each on 16 vCPUs (AMD EPYC, Intel Xeon)."]}